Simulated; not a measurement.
{"formula": "Gd2MgTiO6", "space_group": "P2_1/c", "property": "refractive index and optical absorption", "method": {"name": "r²SCAN by independent particles, moved to HSE06's gap, without excitons, local fields, phonons or spin–orbit coupling", "program": "dft", "known_error": "We have no test on magnets, and in our tests on 54 other crystals with direct gaps over 1.2 eV, it missed the refractive index measured below the gap by 3% on average."}, "notes": ["In a magnet one shift for all transitions is crude, and those within an ion's own shell, which colour many such crystals, are missing. r²SCAN misplaces the f levels of Gd, so the transitions from or to them are unreliable.", "The onsets share the error of HSE06's gap. In our tests on 35 oxides of early transition metals to which it gave over 4 eV, HSE06's gap was always wider than the measured one, mostly an edge of absorption, by 1.0 eV on average.", "The remaining notes are on the crystal's structure and ground state.", "In a wide-gap oxide of Ti, V, Nb, Ta, Mo or W, the gap in r²SCAN is typically 0 to 15% below the measured edge of absorption, by our tests.", "r²SCAN can choose the wrong magnetic order, or give one to a crystal that really has none."], "values": {"refractive_index_at_long_wavelengths": 2.09, "electronic_permittivity": 4.38, "refractive_index_at_589_nm": 2.14, "refractive_index_at_589_nm_by_polarisation": {"at 18° from c": 2.11, "along b": 2.15, "at 16° from a": 2.15}, "birefringence_at_long_wavelengths": 0.037, "birefringence_at_589_nm": 0.04, "abbe_number": 33, "onset_of_direct_absorption_at_1_per_μm_eV": 5.15, "onset_above_band_gap_eV": 0.13, "onset_of_direct_absorption_at_10_per_μm_eV": 5.3, "direct_absorption_at_589_nm_per_μm": 0, "efficiency_of_an_ideal_solar_cell_0.5_μm_thick_by_direct_absorption_percent": 0.0}, "structure": {"cell": {"a": 5.354, "b": 5.606, "c": 9.35, "beta": 124.75}, "sites": [["Gd", "4e", 0.2332, 0.0617, 0.7487], ["Mg", "2a", 0, 0, 0], ["Ti", "2d", 0.5, 0, 0.5], ["O", "4e", 0.1529, 0.1915, 0.4482], ["O", "4e", 0.2543, 0.707, 0.4436], ["O", "4e", 0.3605, 0.0359, 0.2566]], "relaxed_in": "r²SCAN", "starting_structure": "a calculated one from the Open Quantum Materials Database"}, "ground_state": {"method": "r²SCAN", "program": "dft", "energy_above_hull_meV_per_atom": 0, "magnetic_order": "antiferromagnetic"}, "notes_on_the_results": {"notes": ["Every transition is moved up by 1.28 eV, which makes the least direct gap 5.09 eV, as in HSE06. The band gap in HSE06 is 5.01 eV, and without phonons nothing is absorbed between the two.", "The transition across r²SCAN's least direct gap, at Γ, is weak: its Kane energy 2|p|²/m is 0.17 eV, as a mean over polarisations. The first transition at that point whose mean Kane energy is 1 eV or more lies 2.72 eV higher.", "Some polarisation reaches 1 per μm at 5.11 eV, and at 5.23 eV all of them do, a spread of 0.12 eV. The first polarisation lies along b and the last at 20° from c, 90° apart.", "Up to 12 eV, the mean ε₂, smoothed by 0.1 eV, has peaks of 5.3 at 5.7 eV, 6.3 at 9.4 eV and 6.3 at 10.5 eV."]}, "run_times": {"this_property": ["HSE06 single point with band energies (20 atoms, 24 k-points, bands at 6 k-points, spin-polarised): 35 s on 16 vCPUs (AMD EPYC).", "r²SCAN single point with independent-particle optics (20 atoms, 180 k-points, 90-point k-mesh for the optics, 206 bands, k·p interpolation between the k-points, spin-polarised): 60 s on 16 vCPUs (AMD EPYC).", "r²SCAN single point with independent-particle optics (20 atoms, 180 k-points, 1 k-point for the optics, 91 empty bands, spin-polarised): 67 s on 16 vCPUs (AMD EPYC).", "Together these used 43 vCPU-minutes."]}}